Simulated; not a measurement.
{"formula": "Hf7TiO16", "space_group": "P-1", "property": "electronic permittivity and Born charges", "method": {"name": "HSE06 perturbation theory, with the ions held, on the structure from r²SCAN", "program": "dft", "known_error": "In our tests of HSE06 on 19 crystals without moments, the electronic permittivity was typically 2% from the measured one, and at worst 35% too low."}, "notes": ["Those differ slightly, which adds to the error of any difference between the runs, and can by itself fail a check.", "The indices and the reflectance, at normal incidence, hold well below the gap and above the vibrations, and the polarisability is by Clausius and Mossotti's relation. A single permittivity is a mean over directions, and the single index and the reflectance follow from the mean electronic permittivity. The principal indices are listed lowest first, and the birefringence is their spread.", "Tensors have x along a and y in the plane of a and b, and a Born tensor is that of the atom at its site's listed position, with a row for each direction of the field. An element's sites are numbered in the structure's order.", "The structure's stability wasn't tested in HSE06.", "The values leave out spin–orbit coupling.", "The remaining notes are on the crystal's structure and ground state.", "In a wide-gap oxide of Ti, V, Nb, Ta, Mo or W, the gap in r²SCAN is typically 0 to 15% below the measured edge of absorption, by our tests."], "caution": "Some of these results are doubtful; see the notes after them.", "values": {"electronic_permittivity": 4.47, "refractive_index": 2.11, "principal_refractive_indices": [2.064, 2.136, 2.143], "birefringence": 0.079, "reflectance_below_the_gap": 0.128, "electronic_polarisability_Å3_per_formula_unit": 34.8, "electronic_permittivity_tensor": [[4.53, 0.02, -0.1], [0.02, 4.56, 0.08], [-0.1, 0.08, 4.32]], "born_charges_e": [{"site": "Hf1", "mean": 5.08, "tensor": [[5.28, 0.12, -0.21], [0.05, 5.16, 0.25], [0.06, 0.44, 4.8]]}, {"site": "Hf2", "mean": 5.22, "tensor": [[5.06, 0.12, -0.14], [0.08, 5.54, 0.44], [0.2, 0.42, 5.07]]}, {"site": "Hf3", "mean": 5.09, "tensor": [[5.36, -0.08, -0.38], [-0.02, 5.14, 0.1], [-0.52, -0.15, 4.77]]}, {"site": "Hf4", "mean": 5.16, "tensor": [[5.16, 0.09, -0.28], [0.07, 5.28, 0.01], [-0.46, -0.23, 5.02]]}, {"site": "Hf5", "mean": 5.05, "tensor": [[5.07, -0.17, -0.48], [-0.24, 5.4, -0.14], [-0.65, -0.3, 4.67]]}, {"site": "Hf6", "mean": 5.13, "tensor": [[5.27, 0.17, 0.05], [0.07, 5.23, 0.36], [0.22, 0.65, 4.88]]}, {"site": "Hf7", "mean": 5.16, "tensor": [[5.33, 0.14, 0.06], [0.3, 5.13, 0.17], [-0.07, 0.5, 5.0]]}, {"site": "Ti", "mean": 5.12, "tensor": [[5.17, -0.01, -0.38], [0.08, 5.35, 0.07], [-0.52, -0.05, 4.85]]}, {"site": "O1", "mean": -2.57, "tensor": [[-2.43, 0.16, -0.47], [0.23, -2.84, -1.29], [-0.4, -1.18, -2.43]]}, {"site": "O2", "mean": -2.59, "tensor": [[-2.12, 0.12, -0.42], [0.34, -3.19, -1.52], [-0.33, -1.42, -2.45]]}, {"site": "O3", "mean": -2.55, "tensor": [[-3.23, -0.22, -0.1], [-0.18, -2.08, 0.04], [-0.1, -0.03, -2.33]]}, {"site": "O4", "mean": -2.53, "tensor": [[-2.95, -0.24, -0.15], [-0.2, -2.19, -0.09], [-0.2, -0.12, -2.45]]}, {"site": "O5", "mean": -2.55, "tensor": [[-2.19, 0.04, -0.06], [0.09, -3.07, 0.05], [-0.05, 0.15, -2.4]]}, {"site": "O6", "mean": -2.51, "tensor": [[-2.19, -0.05, 0], [-0.02, -2.96, 0.07], [-0.01, 0.18, -2.4]]}, {"site": "O7", "mean": -2.58, "tensor": [[-2.59, -0.14, 1.11], [-0.39, -2.56, 1.21], [1.14, 1.02, -2.59]]}, {"site": "O8", "mean": -2.6, "tensor": [[-2.97, 0.08, 1.16], [0, -2.36, 0.8], [1.05, 0.7, -2.47]]}, {"site": "O9", "mean": -2.63, "tensor": [[-2.87, 0.08, 1.1], [-0.11, -2.48, 0.91], [1.05, 0.76, -2.54]]}, {"site": "O10", "mean": -2.6, "tensor": [[-2.81, 0.08, 1.04], [-0.03, -2.55, 0.95], [1.01, 0.76, -2.44]]}, {"site": "O11", "mean": -2.53, "tensor": [[-2.09, -0.02, 0.02], [-0.07, -3.0, -0.01], [-0.05, 0.03, -2.5]]}, {"site": "O12", "mean": -2.51, "tensor": [[-2.24, 0.03, -0.03], [0.02, -2.9, 0.08], [0.04, 0.15, -2.39]]}, {"site": "O13", "mean": -2.56, "tensor": [[-2.93, -0.25, -0.16], [-0.27, -2.31, -0.07], [-0.25, -0.04, -2.42]]}, {"site": "O14", "mean": -2.55, "tensor": [[-3.01, -0.24, -0.07], [-0.2, -2.22, 0.08], [-0.14, 0.03, -2.44]]}, {"site": "O15", "mean": -2.53, "tensor": [[-2.6, 0.21, -0.63], [0.31, -2.66, -1.12], [-0.62, -1.03, -2.33]]}, {"site": "O16", "mean": -2.61, "tensor": [[-2.47, -0.02, -0.59], [0.08, -2.85, -1.34], [-0.41, -1.22, -2.5]]}]}, "structure": {"cell": {"a": 8.411, "b": 8.476, "c": 9.424, "alpha": 111.07, "beta": 107.69, "gamma": 104.98}, "sites": [["Hf", "2i", 0.1209, 0.3688, 0.0363], ["Hf", "2i", 0.124, 0.8671, 0.5358], ["Hf", "2i", 0.1643, 0.1606, 0.2839], ["Hf", "2i", 0.3313, 0.8396, 0.2135], ["Hf", "2i", 0.3337, 0.3446, 0.7198], ["Hf", "2i", 0.3742, 0.1289, 0.9658], ["Hf", "2i", 0.3745, 0.6322, 0.4668], ["Ti", "2i", 0.1717, 0.6536, 0.778], ["O", "2i", 0.0878, 0.8821, 0.1413], ["O", "2i", 0.0891, 0.3914, 0.6436], ["O", "2i", 0.0993, 0.3963, 0.266], ["O", "2i", 0.1119, 0.9006, 0.7664], ["O", "2i", 0.1325, 0.0999, 0.4898], ["O", "2i", 0.1333, 0.595, 0.9847], ["O", "2i", 0.2387, 0.6975, 0.6185], ["O", "2i", 0.244, 0.2041, 0.1148], ["O", "2i", 0.2573, 0.7997, 0.391], ["O", "2i", 0.2608, 0.303, 0.8926], ["O", "2i", 0.3617, 0.8979, 0.0081], ["O", "2i", 0.3671, 0.4058, 0.5154], ["O", "2i", 0.3897, 0.1007, 0.7346], ["O", "2i", 0.3894, 0.6017, 0.2362], ["O", "2i", 0.4049, 0.6212, 0.8593], ["O", "2i", 0.4131, 0.1202, 0.3599]], "relaxed_in": "r²SCAN", "starting_structure": "an ordered model of a disordered alloy, made by putting other elements into a structure from the Materials Project or the Crystallography Open Database and relaxing it with the learned potential PET-OMat"}, "ground_state": {"method": "r²SCAN", "program": "dft", "energy_above_hull_meV_per_atom": 16, "magnetic_order": "none"}, "notes_on_the_results": {"notes": ["The field's k-mesh was a little too coarse. So HSE06's response is corrected by two thirds of the change that r²SCAN shows from that mesh to a converged one, since HSE06's electronic permittivity changed by about that share in our tests. Uncorrected, the mean electronic permittivity is 4.45."]}, "run_times": {"this_property": ["HSE06 single point (48 atoms, 8 k-points): 65 s on 16 vCPUs (AMD EPYC).", "HSE06 DFPT permittivity and Born charges with their ground state (48 atoms, 8 k-points): 32 min on 32 vCPUs (AMD EPYC).", "r²SCAN DFPT permittivity and Born charges with their ground state (48 atoms, 8 k-points): 6.0 min on 16 vCPUs (AMD EPYC).", "r²SCAN DFPT permittivity and Born charges with their ground state (48 atoms, 3×3×3 k-mesh, 3×3×3 k-mesh for the density and further k-points of its own for the field's response): 61 s on 16 vCPUs (AMD EPYC).", "Together these used 19 vCPU-hours."]}}